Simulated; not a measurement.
{"title": "CCl₄ breaking its C–Cl bond, on bare rutile GeO₂(110)", "sort": "an etchant's dissociation", "process": "chemical etching, by neutral molecules or atoms in a vacuum, with no ions, light or solvent", "equation": "the surface + CCl₄(g) → CCl₂ (on 1 O) + 2 Cl (each on 1 Ge)", "notation": "A star marks an atom that is bound to the rest of the solid, a dot a dangling bond, and (g) one molecule or atom in the gas.", "surface": "bare rutile GeO₂(110).", "molecules": ["CCl₄, carbon tetrachloride"], "series": [{"series": "A molecule breaks one of its bonds on a bare surface (the surface: bare rutile GeO₂(110))", "what_changes": "the etchant", "here": "CCl₄"}, {"series": "A molecule breaks one of its bonds on a bare surface (the etchant: CCl₄)", "what_changes": "the surface and its site", "here": "bare rutile GeO₂(110)"}], "method": {"slab": "The slab was cut from the bulk crystal, with 4 trilayers, of which the lowest 2 are held. Its back is bare and relaxed. For this record DFT relaxed all but the 72 held atoms of the slab's 144 (Ge₄₈O₉₆), in a periodic cell of 10.62 by 10.62 Å at 72° (1.07 nm²) that is 30 Å high. The cell's sides and the held atoms' places were set beforehand, with our DFT code, another plane-wave PAW code.", "dft": "Plane-wave PAW DFT in VASP 6.6.1, with a cutoff of 500 eV, the Γ point alone, Gaussian smearing of 0.01 eV and a dipole correction. Each gas is one molecule in a box, at the same cutoff. The PAW datasets are VASP's C_GW_new, Cl_h, Ge_d and O_GW_new, whose projectors are applied in real space on slabs. Structures were converged on r²SCAN+rVV10's own forces, to 0.03 eV/Å unless a doubt says otherwise, by our optimiser, in which a learned potential only chooses the next point. Each energy is then a single point from a fresh start, with its total moment held at a whole number. Where a closed shell on a slab had orbitals that polarise easily, or a narrow gap, a start with opposed moments was tried too, and a triplet if that won, if the gap was narrow or, in r²SCAN+rVV10, if one atom had filled and empty levels close together. A molecule with a small gap was tried at other total moments. Other methods began from r²SCAN+rVV10's moments, and on a slab kept an open shell's total. The lowest state is given, and that search can miss a lower one. The values in HSE06-D3(BJ), rev-vdW-DF2 and RPBE are such single points on r²SCAN+rVV10's structures, and not those methods' own minima or saddles. RPBE has no dispersion term, so can put a state that dispersion binds, as it does a large adsorbed molecule, far too high. Short launches in RPBE start each run, seed its spins, and print the charges of r²SCAN+rVV10's orbitals, which they then hold still. Their energies and forces, of which VASP can warn, aren't used. HSE06's exact exchange is on VASP's coarser grid (PRECFOCK = Fast), which by an estimate puts about 1% of such cases off by 0.02 to 0.05 eV, or over 10% of a small value.", "search": "Paths were searched with the potential PET-MAD (PET-MAD-S 1.6, learned from r²SCAN without spin), with D3(BJ) added. From 1 choice of reacting atoms it relaxed 95 poses with the bonds half made, tried to climb from 2 of them to saddles, and drove the bonds from 10 other starts, and found 10 paths, repeats included. 3 of the lowest paths were then tried in DFT. The record gives one that runs downhill from the gas if there is one, and otherwise the lowest, preferring those without side reactions. Each saddle has a negative curvature in DFT, and was followed down on both sides. A lower path, or another reaction altogether, may exist. Any barrier between the gas and the path's start wasn't searched for in DFT. Beside those counts, a second search from 21 new starts, with another learned potential, offered DFT one further path. The path that is given came from it. The lowest product was sought from poses of the whole gas, and then by 207 relaxations in another learned potential, with the fragments set down at random sites or as in like cases' products. DFT relaxed 2 of the forms that those searches gave. The times that are listed leave out those searches' runs on the potentials.", "zero_point_terms": "They are harmonic, from the vibrations of 14 atoms at and around the reacting bonds, with all the others held. DFT's are from central differences of 0.03 Å, which soften the turning of an X–H, so that a free H₂'s or HF's reads up to about 200i cm⁻¹. "}, "known_errors": ["This sort of step hasn't been checked against measurements. Where 17 saddles from the same search were set against experiments, mostly for small molecules on silicon and metals, r²SCAN+rVV10's energy from the gas was off by 0.38 eV on average (70% of their mean size), and too low in 16. These checks, and any counts of repeated searches, are from calculations in our DFT code, another code. The quickest 26 of 28 steps that were searched afresh in both codes had the same sort of outcome, though in one a search found only a part of the path. Their r²SCAN+rVV10 barriers and other energies differed by a mean 0.018 eV (under 2%), and by at most 0.05 eV but for two reaction energies (0.13 and 0.28 eV), whose searches probably found different products. The other 2 weren't compared.", "In a random 44 steps with a whole barrier, a harder search from another seed moved that by a mean 0.04 eV (3%), and lowered no highest saddle by over 0.05 eV, but in two it found only a barrier 0.3 or 0.5 eV (5 or 48%) higher. Of eight with a partial or stray path, it lowered one by 1.05 eV (75% of those barriers' mean). Of 11 with no barrier, it gave a saddle in one. ", "Energies are electronic ones, extrapolated to no smearing, with no zero-point, thermal or entropy terms and no spin–orbit coupling. They hold for this slab and coverage, and the slab's size wasn't varied for this case.", "The usual search tries only some starts, at nearby pairs of sites, so for a dissociation it can miss a much easier route, such as an attack from another side or by a farther atom."], "doubts": ["Binding on this face changes with the number of layers. On the bare slab, split water is bound about 0.1 eV (7%) more weakly than with five or six.", "Some of these results are doubtful; see the notes after them."], "reacting_bonds": {"mechanism_searched": "One C–Cl bond parts. The halves were drawn towards open atoms of the surface, but are free to end anywhere, or to part further.", "site_and_mechanism": "with Cl drawn to Ge and C to O", "bonds_to_break": ["Cl146–C145"], "pairs_that_the_search_drew_together": ["Ge115–Cl146", "O139–C145"]}, "outcome": "One saddle was found on the path. The lowest product found with no other bond of the gas parted is CCl₃ (on 1 O) + Cl (on 1 Ge).", "values": [{"quantity": "barrier", "definition": "The energy of the saddle less that of the path's start.", "eV": {"r²SCAN+rVV10": 0.56, "HSE06-D3(BJ)": 0.76, "rev-vdW-DF2": 0.62, "RPBE": 0.81}, "agreement": "The slab's 3 methods with dispersion span 0.20 eV, or 36% of r²SCAN+rVV10's value.", "zero_point_term_to_add_eV": {"r²SCAN+rVV10": 0.01}}, {"quantity": "saddle's energy from the gas", "definition": "The energy of the saddle less that of the reactants apart. It's negative where the saddle lies below the gas's level.", "eV": {"r²SCAN+rVV10": -0.13, "HSE06-D3(BJ)": 0.08, "rev-vdW-DF2": 0.03, "RPBE": 1.1}, "agreement": "The slab's 3 methods with dispersion disagree on the sign, and span 0.21 eV, or 162% of r²SCAN+rVV10's value. RPBE, without dispersion, has the opposite sign to r²SCAN+rVV10.", "zero_point_term_to_add_eV": {"r²SCAN+rVV10": 0.02}}, {"quantity": "reverse barrier", "definition": "The energy of the saddle less that of the path's end.", "eV": {"r²SCAN+rVV10": 2.22, "HSE06-D3(BJ)": 2.38, "rev-vdW-DF2": 1.96, "RPBE": 1.63}, "agreement": "The slab's 3 methods with dispersion span 0.42 eV, or 19% of r²SCAN+rVV10's value.", "zero_point_term_to_add_eV": {"r²SCAN+rVV10": -0.03}}, {"quantity": "largest rise", "definition": "Each method's own largest rise from one state to a later one, between the reactants and the products, among the states that it calculated. In r²SCAN+rVV10 it's from the path's start to the saddle.", "eV": {"r²SCAN+rVV10": 0.56, "HSE06-D3(BJ)": 0.76, "rev-vdW-DF2": 0.62, "RPBE": 1.1}, "agreement": "The slab's 3 methods with dispersion span 0.20 eV, or 36% of r²SCAN+rVV10's value.", "zero_point_term_to_add_eV": {"r²SCAN+rVV10": 0.01}}, {"quantity": "adsorption energy", "definition": "The energy of the path's start less that of the reactants apart. It's negative where the gas binds, before it reacts. Only places near the reacting sites were searched.", "eV": {"r²SCAN+rVV10": -0.69, "HSE06-D3(BJ)": -0.68, "rev-vdW-DF2": -0.59, "RPBE": 0.3}, "agreement": "The slab's 3 methods with dispersion agree on the sign, and span 0.10 eV, or 14% of r²SCAN+rVV10's value. RPBE, without dispersion, has the opposite sign to r²SCAN+rVV10.", "zero_point_term_to_add_eV": {"r²SCAN+rVV10": 0.02}}, {"quantity": "reaction energy", "definition": "The energy of the path's end less that of the reactants apart. It's negative where the step releases energy. The product is the minimum in which this path ends, and may not be the lowest.", "eV": {"r²SCAN+rVV10": -2.35, "HSE06-D3(BJ)": -2.3, "rev-vdW-DF2": -1.93, "RPBE": -0.52}, "agreement": "The slab's 3 methods with dispersion agree on the sign, and span 0.42 eV, or 18% of r²SCAN+rVV10's value. RPBE, without dispersion, has the same sign as r²SCAN+rVV10.", "zero_point_term_to_add_eV": {"r²SCAN+rVV10": 0.05}}, {"quantity": "reaction energy to the lowest product found, with no further reaction", "definition": "The energy of the same bond's splitting, to the lowest product of a separate search over sites and conformers, which a learned potential proposed and DFT relaxed. No path to that product was calculated. This case's series take this value. In it C145 is bonded to O142, Cl149, Cl148 and Cl147; Cl146 is bonded to Ge120. The path's own product is lower, but has reacted further.", "eV": {"r²SCAN+rVV10": -1.71, "HSE06-D3(BJ)": -1.74, "rev-vdW-DF2": -1.42, "RPBE": -0.09}, "agreement": "The slab's 3 methods with dispersion agree on the sign, and span 0.32 eV, or 19% of r²SCAN+rVV10's value. RPBE, without dispersion, has the same sign as r²SCAN+rVV10."}], "rate_constants": {"about": "log₁₀ of rates in s⁻¹ over one saddle at one site, by harmonic transition-state theory. Each takes its method's energies, and r²SCAN+rVV10's quantum vibrations of the atoms that the zero-point terms cover, with those under 50 cm⁻¹ raised to that. The spread is that of the methods with dispersion. It isn't the whole error, since tunnelling, other paths, anharmonic motion and the other atoms' entropy are left out. None is given where a barrier is too low for the theory, or from a molecule that the method binds by under 3kT. They haven't been checked against measurements, and aren't rates of growth or etching.", "tables": [{"of": "From the gas over the saddle. It's for a free site and an ideal gas at 1 Torr, and holds while adsorbed molecules mostly desorb again. None is given where they would mostly fill the site.", "rates": [{"celsius": 25, "log10_per_second": {"r²SCAN+rVV10": 2.4, "HSE06-D3(BJ)": -1.1, "rev-vdW-DF2": -0.2, "RPBE": -18.4}, "spread_in_decades": 3.5}, {"celsius": 250, "log10_per_second": {"r²SCAN+rVV10": 2.1, "HSE06-D3(BJ)": 0.1, "rev-vdW-DF2": 0.6, "RPBE": -9.8}, "spread_in_decades": 2.0}, {"celsius": 600, "log10_per_second": {"r²SCAN+rVV10": 2.1, "HSE06-D3(BJ)": 0.9, "rev-vdW-DF2": 1.2, "RPBE": -5.0}, "spread_in_decades": 1.2}]}, {"of": "From the path's start over the saddle. The molecule can desorb instead, so this doesn't rank gases by how readily they react.", "rates": [{"celsius": 25, "log10_per_second": {"r²SCAN+rVV10": 2.5, "HSE06-D3(BJ)": -0.9, "rev-vdW-DF2": 1.6, "RPBE": null}, "spread_in_decades": 3.4}, {"celsius": 250, "log10_per_second": {"r²SCAN+rVV10": 6.7, "HSE06-D3(BJ)": 4.8, "rev-vdW-DF2": 6.1, "RPBE": null}, "spread_in_decades": 1.9}, {"celsius": 600, "log10_per_second": {"r²SCAN+rVV10": 8.9, "HSE06-D3(BJ)": 7.7, "rev-vdW-DF2": 8.6, "RPBE": null}, "spread_in_decades": 1.2}]}, {"of": "Backwards from the path's end over the saddle. ", "rates": [{"celsius": 25, "log10_per_second": {"r²SCAN+rVV10": -24.3, "HSE06-D3(BJ)": -27.1, "rev-vdW-DF2": -20.0, "RPBE": -14.3}, "spread_in_decades": 7.1}, {"celsius": 250, "log10_per_second": {"r²SCAN+rVV10": -8.3, "HSE06-D3(BJ)": -9.9, "rev-vdW-DF2": -5.8, "RPBE": -2.6}, "spread_in_decades": 4.1}, {"celsius": 600, "log10_per_second": {"r²SCAN+rVV10": 0.2, "HSE06-D3(BJ)": -0.7, "rev-vdW-DF2": 1.7, "RPBE": 3.6}, "spread_in_decades": 2.4}]}]}, "notes": ["The first search's path had its top at -0.13 eV from the reactants apart in r²SCAN+rVV10, and a saddle at which none of the step's bonds was clearly changing. So the search was repeated from another seed. That gave a path whose saddles and end reach -0.13 eV, and whose end, which may be no minimum or may have reacted further, lies at -2.35 eV. It was less sound or not clearly better, so this record gives the first. The first's end lies at -2.35 eV."], "states": {"about": "All of these are r²SCAN+rVV10's, unless a key names another method. An atom's number is its place in the cell, and a bonded neighbour is any atom within about 1.3 times the sum of the covalent radii, which at a saddle can be a mere contact. Energies count from the surface before the step, with any arriving gas far away. An imaginary wavenumber is from DFT's curvature along a direction that the optimiser's model gave, so its size is roughly a lower limit. Stiff vibrations are the harmonic ones above 1300 cm⁻¹, of the atoms around the reacting bonds alone. A slab's gap and edges are those of the whole thin slab at its k-points, surface states and underside included, so they aren't the material's own. Where a molecule has no bound empty level, its LUMO is a state of its box. The dipole is the whole cell's, and is positive where its positive end is on top. Bader's charges are from VASP's smooth valence density, in basins that critic2 found, and in tests lay up to 0.23 e from those of our DFT code (about 6% of Si's, and 10% of H's). ", "in_order": [{"state": "the surface before the step", "is": "a minimum", "bonded_neighbours_Å": {"Ge115": "O103 1.80, O138 1.87, O127 1.87, O132 1.87, O133 1.87", "O139": "Ge121 1.79, Ge126 1.79"}, "bader_charges_e": {"Ge115": 2.5, "O139": -1.21}, "gap_eV": {"r²SCAN+rVV10": 2.26, "HSE06-D3(BJ)": 3.49}, "band_edges_from_the_vacuum_eV": {"r²SCAN+rVV10": {"highest_filled": -8.29, "lowest_empty": -6.03}, "HSE06-D3(BJ)": {"highest_filled": -9.18, "lowest_empty": -5.68}}, "dipole_e_Å": -0.01}, {"state": "the arriving gas", "is": "a molecule of CCl₄", "lengths_Å": {"Cl146–C145": 1.77}, "bonded_neighbours_Å": {"C145": "Cl149 1.77, Cl148 1.77, Cl146 1.77, Cl147 1.77", "Cl146": "C145 1.77"}, "bader_charges_e": {"C145": 0.5, "Cl146": -0.12}, "homo_lumo_gap_eV": {"r²SCAN+rVV10": 5.34, "HSE06-D3(BJ)": 6.58}}, {"state": "the path's start", "is": "a minimum", "energy_eV": -0.69, "lengths_Å": {"Cl146–C145": 1.81, "Ge115–Cl146": 2.99, "O139–C145": 3.61}, "bonded_neighbours_Å": {"Ge115": "O103 1.83, O132 1.87, O127 1.87, O138 1.87, O133 1.87", "O139": "Ge121 1.79, Ge126 1.79", "C145": "Cl149 1.76, Cl148 1.76, Cl147 1.77, Cl146 1.81", "Cl146": "C145 1.81"}, "bader_charges_e": {"Ge115": 2.48, "O139": -1.21, "C145": 0.48, "Cl146": -0.15, "sum over the atoms from the gas": 0.04}, "gap_eV": {"r²SCAN+rVV10": 2.27, "HSE06-D3(BJ)": 3.34}, "dipole_e_Å": 0.19}, {"state": "the saddle", "is": "a saddle", "energy_eV": -0.13, "lengths_Å": {"Cl146–C145": 3.73, "Ge115–Cl146": 2.24, "O139–C145": 2.81}, "bonded_neighbours_Å": {"Ge115": "O132 1.90, O127 1.90, O138 1.90, O133 1.90, O103 2.02, Cl146 2.24", "O139": "Ge121 1.82, Ge126 1.82", "C145": "Cl148 1.64, Cl149 1.64, Cl147 1.66", "Cl146": "Ge115 2.24"}, "bader_charges_e": {"Ge115": 2.44, "O139": -1.25, "C145": 0.42, "Cl146": -0.59, "sum over the atoms from the gas": 0.22}, "gap_eV": {"r²SCAN+rVV10": 0.83, "HSE06-D3(BJ)": 1.7}, "dipole_e_Å": 1.41}, {"state": "the path's end", "is": "a minimum", "energy_eV": -2.35, "lengths_Å": {"Cl146–C145": 3.11, "Ge115–Cl146": 2.22, "O139–C145": 1.24}, "stiff_vibrations_per_cm": [1537], "bonded_neighbours_Å": {"Ge115": "O132 1.88, O127 1.88, O138 1.92, O133 1.92, O103 2.02, Cl146 2.22", "O139": "C145 1.24, Ge121 2.26, Ge126 2.26", "C145": "O139 1.24, Cl147 1.68, Cl149 1.68", "Cl146": "Ge115 2.22"}, "bader_charges_e": {"Ge115": 2.43, "O139": -1.22, "C145": 1.21, "Cl146": -0.57, "sum over the atoms from the gas": 0.15}, "gap_eV": {"r²SCAN+rVV10": 2.29, "HSE06-D3(BJ)": 3.39}, "dipole_e_Å": 0.51, "other_bonds_since_the_reactants": "Ge118–Cl148 formed, and C145–Cl148 parted"}]}, "structures": {"about": "Positions in Å of the reacting groups and the atoms that hold them, with the vacuum along +z. The minima and saddles are r²SCAN+rVV10's. The slab is periodic in its plane, so two bonded atoms may be printed a cell apart.", "the path's start": "O103 8.80 2.51 14.70; Ge115 8.79 2.53 16.52; Ge118 12.43 -2.51 16.47; Ge121 11.78 0.85 16.87; Ge126 9.45 -0.83 16.87; O127 9.28 4.32 16.71; O132 6.93 2.63 16.71; O133 10.63 2.44 16.79; O138 8.30 0.75 16.79; O139 10.62 0.00 17.93; C145 9.20 1.96 20.61; Cl146 8.39 3.08 19.44; Cl147 8.79 2.53 22.23; Cl148 10.94 2.04 20.35; Cl149 8.59 0.33 20.36", "the saddle": "O103 8.80 2.52 14.76; Ge115 8.79 2.52 16.77; Ge118 12.44 -2.53 16.46; Ge121 11.77 0.86 16.80; Ge126 9.43 -0.83 16.80; O127 9.31 4.34 16.69; O132 6.90 2.60 16.69; O133 10.69 2.43 16.69; O138 8.28 0.70 16.69; O139 10.60 0.02 17.90; C145 10.75 -0.13 20.71; Cl146 8.78 2.54 19.01; Cl147 9.94 1.01 21.60; Cl148 12.29 0.19 20.23; Cl149 9.96 -1.49 20.25", "the path's end": "O103 8.80 2.52 14.76; Ge115 8.79 2.53 16.78; Ge118 12.44 -2.52 16.78; Ge121 11.92 0.94 16.65; Ge126 9.31 -0.94 16.64; O127 9.33 4.33 16.70; O132 6.92 2.58 16.70; O133 10.71 2.40 16.71; O138 8.31 0.67 16.71; O139 10.61 0.01 18.23; C145 10.61 0.01 19.46; Cl146 8.80 2.51 19.00; Cl147 11.75 0.84 20.36; Cl148 12.42 -2.50 19.00; Cl149 9.45 -0.81 20.36"}, "notes_on_the_results": {"doubts": ["By the path's end, C145–Cl148 parted too. The search didn't ask for that, and the energies include it.", "At the saddle none of the step's own bonds is clearly forming or breaking: each is either well beyond a bond's length or little changed by the unstable mode, in which Cl147 moves most. So it's either a very loose saddle or that of another motion on the way, such as a group's turning. Values that rest on it are this path's, and a better path may lie lower."]}, "run_times": ["search for the step's paths with the learned potential PET-MAD and D3(BJ), 2 runs (149 atoms): 4,599 to 5,534 s each on 16 vCPUs (AMD EPYC, Intel Xeon).", "starts for a second search with the learned potential PET-MAD and D3(BJ), 2 runs (149 atoms): 155 to 267 s each on 8 vCPUs (AMD EPYC, Intel Xeon).", "searches for saddles and their ends with a learned potential, and not DFT, 2 runs (149 atoms): 27 to 35 s each on one shared H100.", "single points on a second search's paths with the learned potential PET-MAD and D3(BJ), 2 runs (149 atoms): 39 to 64 s each on 4 vCPUs (AMD EPYC).", "r²SCAN+rVV10 relaxation in VASP, with the learned potential PET-MAD choosing the steps, 5 runs (144 to 149 atoms): 612 to 1,672 s each on 32 vCPUs (AMD EPYC).", "r²SCAN+rVV10 single point in VASP, after a rough start in RPBE, 11 runs (144 to 149 atoms): 561 to 1,883 s each on 32 vCPUs (AMD EPYC, Intel Xeon).", "r²SCAN+rVV10 relaxation of a molecule in VASP, with the learned potential PET-MAD choosing the steps (5 atoms): 135 s on 8 vCPUs (AMD EPYC).", "r²SCAN+rVV10 single point of a molecule in VASP, after a rough start in RPBE (5 atoms): 155 s on 8 vCPUs (AMD EPYC).", "r²SCAN+rVV10 search for saddles and their ends in VASP, with the learned potential PET-MAD choosing the steps, 2 runs (149 atoms): 15,282 to 33,278 s each on 32 vCPUs (AMD EPYC).", "rev-vdW-DF2 single point in VASP, after a rough start in RPBE, 8 runs (144 to 149 atoms): 504 to 2,159 s each on 16 vCPUs (AMD EPYC, Intel Xeon).", "RPBE single point in VASP, after a rough start in RPBE, 8 runs (144 to 149 atoms): 399 to 1,630 s each on 16 vCPUs (AMD EPYC, Intel Xeon).", "HSE06-D3(BJ) single point in VASP, after a rough start in RPBE, 8 runs (144 to 149 atoms): 900 to 2,230 s each on 32 vCPUs (AMD EPYC, Intel Xeon).", "rev-vdW-DF2 single point of a molecule in VASP, after a rough start in RPBE (5 atoms): 35 s on 8 vCPUs (AMD EPYC).", "RPBE single point of a molecule in VASP, after a rough start in RPBE (5 atoms): 22 s on 8 vCPUs (AMD EPYC).", "HSE06-D3(BJ) single point of a molecule in VASP, after a rough start in RPBE (5 atoms): 29 s on 8 vCPUs (AMD EPYC).", "r²SCAN+rVV10 force constants by finite differences in VASP, 7 runs (144 to 149 atoms): 9,015 to 36,311 s each on 32 vCPUs (AMD EPYC, Intel Xeon).", "r²SCAN+rVV10 force constants by finite differences in VASP (5 atoms): 765 s on 8 vCPUs (AMD EPYC)."]}